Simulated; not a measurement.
{"formula": "KP4N7", "space_group": "Pnma", "property": "orbital make-up of the electronic states", "method": {"name": "r²SCAN, with Löwdin's projections of the states", "program": "our DFT code", "known_error": "In our tests on 61 crystals, our DFT code and VASP agreed within 0.05 eV on a centre and 1 point on a share nine times in ten, but another choice of orbitals often changes a share by 10 to 60% of itself, and typically moves a centre by 0.1 eV, or by 0.3 for an early metal's d and 0.7 for a metal's p."}, "notes": ["Our DFT code projects the states on free atoms' orbitals, made orthogonal by Löwdin's method, and our own script averages over energy, so counts and shares are approximate.", "A shell's centre is the mean energy of the middle 80% of its filled states, over all its element's atoms, and its marks are the means around their 10% and 90% points. Its count includes its share of the bonds, so a formally empty shell has one too.", "Energies are from the valence-band top, and states are counted down to −12 eV, or −17 for K 3p. A shell may have gaps between its marks, so its centre is a mean and needn't be a level. Weight in a distant band can pull a mark far out, and the centre too.", "The shares of the highest filled and the lowest empty state are means over any states that are degenerate with them. Those within 0.3 eV can differ, since a flatter band nearby can outweigh that state.", "The remaining notes are on the crystal's structure and ground state.", "The gap in r²SCAN is typically 20 to 30% too narrow, by our tests."], "caution": "Some of these results are doubtful; see the notes after them.", "structure": {"cell": {"a": 9.86, "b": 12.261, "c": 4.674}, "sites": [["K", "4c", 0.1522, 0.25, 0.238], ["P", "8d", 0.0883, 0.6307, 0.212], ["P", "8d", 0.1564, 0.0005, 0.7193], ["N", "4c", 0.3664, 0.25, 0.797], ["N", "8d", 0.0617, 0.1035, 0.6807], ["N", "8d", 0.1118, 0.6065, 0.8795], ["N", "8d", 0.199, 0.5424, 0.3821]], "relaxed_in": "r²SCAN", "starting_structure": "a calculated one from the Materials Project"}, "values": {"filled_shells": {"K 3p": {"electrons_per_atom": 6.0, "centre_eV": -12.21, "lower_mark_eV": -12.3, "upper_mark_eV": -12.1}, "P 3p": {"electrons_per_atom": 1.5, "centre_eV": -7.24, "lower_mark_eV": -10.1, "upper_mark_eV": -3.0}, "N 2p": {"electrons_per_atom": 4.3, "centre_eV": -3.85, "lower_mark_eV": -8.9, "upper_mark_eV": -0.9}}, "shares_within_0.3_eV_of_the_valence_band_top_percent": {"N 2p": 94, "P 3p": 1, "the rest": 4}, "shares_within_0.3_eV_of_the_conduction_band_bottom_percent": {"P 3p": 43, "N 2p": 12, "the rest": 45}, "shares_of_the_highest_filled_state_percent": {"N 2p": 95, "P 3p": 1, "the rest": 4}, "shares_of_the_lowest_empty_state_percent": {"P 3p": 44, "N 2p": 11, "the rest": 45}}, "ground_state": {"method": "r²SCAN", "program": "our DFT code", "energy_above_hull_meV_per_atom": 0, "magnetic_order": "none"}, "notes_on_the_results": {"notes": ["What a shell has below the lowest energy that is counted, as in the 2s bands of N, O and F, is left out, so its count can be short. That limit may run through a band here, so the marks and centres of P 3p may depend on it.", "The highest energy at which K 3p holds most of the states is −12.03 eV, with no empty range between that and the next filled states.", "The rest of the states lies in shells that aren't named, such as most elements' outer s, or in no orbital, as between the atoms. At the conduction-band bottom it is so large that the named shells are a poor description. Most metals' empty p shells aren't projected on, so their neighbours' counts and shares take in part of that weight."]}, "run_times": {"this_property": ["Our DFT code, r²SCAN single point with density of states (48 atoms, 54 k-points, 360-point k-mesh for the density of states): 87 s on 16 vCPUs (AMD EPYC)."]}}